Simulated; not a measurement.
{"formula": "Ca2FeAl2Si3O12(OH)", "space_group": "P2_1/m", "property": "electronic permittivity and Born charges", "method": {"name": "HSE06 perturbation theory, with the ions held, on the structure from r²SCAN+U (U = 2.5 eV on Fe), in its magnetic order and averaged over that order's domains", "program": "dft", "known_error": "In our tests of HSE06 on 15 magnetic insulators, beside four in which it gave no value or didn't finish, the electronic permittivity was typically 6% from the measured one, and no crystal's mean error was much over 10%, except in two compounds of Eu, whose values were 20 and 51% too high, but no tested crystal was molecular or hydrogen-bonded."}, "notes": ["The indices and the reflectance, at normal incidence, hold well below the gap and above the vibrations, and the polarisability is by Clausius and Mossotti's relation. A single permittivity is a mean over directions, and the single index and the reflectance follow from the mean electronic permittivity. The principal indices are listed lowest first, and the birefringence is their spread.", "Tensors have x along a and y in the plane of a and b, and a Born tensor is that of the atom at its site's listed position, with a row for each direction of the field. An element's sites are numbered in the structure's order.", "The structure's stability wasn't tested in HSE06.", "The remaining notes are on the crystal's structure and ground state.", "In our tests on oxides, the gap in r²SCAN with a U missed measured ones by 0.5 eV on average, and was about as often too wide as too narrow.", "r²SCAN+U can choose the wrong magnetic order, or give one to a crystal that really has none."], "values": {"electronic_permittivity": 3.06, "refractive_index": 1.75, "principal_refractive_indices": [1.73, 1.754, 1.762], "birefringence": 0.032, "reflectance_below_the_gap": 0.074, "electronic_polarisability_Å3_per_formula_unit": 22.4, "electronic_permittivity_tensor": [[3.07, 0, 0.05], [0, 3.08, 0], [0.05, 0, 3.02]], "born_charges_e": [{"site": "Ca1", "mean": 2.47, "tensor": [[2.63, 0, -0.31], [0, 2.36, 0], [-0.19, 0, 2.41]]}, {"site": "Ca2", "mean": 2.52, "tensor": [[2.3, 0, 0.16], [0, 2.28, 0], [0.08, 0, 2.99]]}, {"site": "Fe", "mean": 3.44, "tensor": [[3.5, 0, 0.4], [0, 3.67, 0], [0.43, 0, 3.16]]}, {"site": "Al1", "mean": 3.13, "tensor": [[3.15, -0.25, 0.17], [-0.17, 3.07, -0.11], [0.09, 0.13, 3.15]]}, {"site": "Al2", "mean": 2.93, "tensor": [[2.78, 0.42, 0.69], [0.02, 3.06, -0.07], [0.28, 0.06, 2.96]]}, {"site": "H", "mean": 0.56, "tensor": [[0.56, 0, -0.32], [0, 0.37, 0], [-0.21, 0, 0.75]]}, {"site": "Si1", "mean": 3.25, "tensor": [[3.34, 0, -0.02], [0, 3.35, 0], [-0.28, 0, 3.05]]}, {"site": "Si2", "mean": 3.41, "tensor": [[3.76, 0, -0.37], [0, 3.19, 0], [0.32, 0, 3.27]]}, {"site": "Si3", "mean": 3.35, "tensor": [[3.29, 0, 0.01], [0, 3.73, 0], [-0.39, 0, 3.02]]}, {"site": "O1", "mean": -1.98, "tensor": [[-1.99, 0, -0.49], [0, -1.86, 0], [-0.37, 0, -2.08]]}, {"site": "O2", "mean": -1.58, "tensor": [[-1.67, 0, 0.2], [0, -1.54, 0], [0.17, 0, -1.53]]}, {"site": "O3", "mean": -1.82, "tensor": [[-1.99, 0, -0.27], [0, -1.42, 0], [-0.26, 0, -2.06]]}, {"site": "O4", "mean": -2.04, "tensor": [[-3.27, 0, -0.34], [0, -1.4, 0], [-0.36, 0, -1.45]]}, {"site": "O5", "mean": -1.92, "tensor": [[-1.66, 0, 0.8], [0, -1.37, 0], [0.6, 0, -2.73]]}, {"site": "O6", "mean": -2.0, "tensor": [[-2.3, 0, 0.51], [0, -1.8, 0], [0.67, 0, -1.9]]}, {"site": "O7", "mean": -1.94, "tensor": [[-1.55, 0, -0.32], [0, -1.78, 0], [-0.15, 0, -2.47]]}, {"site": "O8", "mean": -1.93, "tensor": [[-1.86, -0.33, -0.27], [-0.28, -2.02, -0.1], [-0.36, -0.11, -1.92]]}, {"site": "O9", "mean": -1.98, "tensor": [[-1.99, -0.36, -0.02], [-0.45, -2.3, 0.18], [0.07, 0.19, -1.65]]}, {"site": "O10", "mean": -1.97, "tensor": [[-1.59, 0.44, 0.03], [0.56, -2.63, -0.2], [0.08, -0.15, -1.7]]}]}, "measured": ["Measured: refractive index 1.787 (epidote, at 589 nm, greatest principal value).", "Measured: refractive index 1.74 (epidote, at 589 nm, least principal value).", "Measured: refractive index 1.765 (epidote, at 589 nm, greatest principal value).", "Measured: size of the birefringence 0.045 (epidote)."], "structure": {"cell": {"a": 8.909, "b": 5.651, "c": 10.154, "beta": 115.4}, "sites": [["Ca", "2e", 0.2467, 0.25, 0.3506], ["Ca", "2e", 0.3945, 0.25, 0.0743], ["Fe", "2e", 0.2951, 0.25, 0.7247], ["Al", "2a", 0, 0, 0], ["Al", "2c", 0, 0, 0.5], ["H", "2e", 0.0562, 0.25, 0.8269], ["Si", "2e", 0.6605, 0.25, 0.4521], ["Si", "2e", 0.6862, 0.25, 0.7742], ["Si", "2e", 0.8158, 0.25, 0.1806], ["O", "2e", 0.0515, 0.25, 0.6285], ["O", "2e", 0.0858, 0.25, 0.9311], ["O", "2e", 0.486, 0.25, 0.3164], ["O", "2e", 0.5309, 0.25, 0.8137], ["O", "2e", 0.6211, 0.25, 0.5964], ["O", "2e", 0.9302, 0.25, 0.09], ["O", "2e", 0.9574, 0.25, 0.3537], ["O", "4f", 0.2019, 0.5143, 0.1636], ["O", "4f", 0.2329, 0.507, 0.5392], ["O", "4f", 0.3051, 0.5191, 0.8573]], "relaxed_in": "r²SCAN+U (U = 2.5 eV on Fe)", "starting_structure": "a calculated one from the Materials Project"}, "ground_state": {"method": "r²SCAN+U", "program": "dft", "energy_above_hull_meV_per_atom": 0, "magnetic_order": "antiferromagnetic"}, "run_times": {"this_property": ["HSE06 single point (88 atoms, 6 k-points, spin-polarised): 4.1 min on 16 vCPUs (Intel Xeon).", "HSE06 DFPT permittivity and Born charges with their ground state (88 atoms, 6 k-points, further k-points of its own for the field's response, spin-polarised): 45 min on 32 vCPUs (Intel Xeon).", "Together these used 25 vCPU-hours."]}}